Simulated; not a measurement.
{"formula": "Ag2PdIrF8", "space_group": "P-1", "property": "magnetic ordering temperature, exchange couplings and magnons", "method": {"name": "r²SCAN fit to collinear orders' energies, with a classical Monte Carlo", "program": "The DFT code and UppASD 6.0.2", "known_error": "On insulators in our tests, it came within a quarter of the measured ordering temperature for 8 of 17, and was mostly too high."}, "notes": ["These values belong to the calculated collinear order, which may well not be the real one, and another order would have others.", "The couplings are from the energies of collinear orders, with the relaxed crystal held. 14 runs were made, in cells of up to 24 atoms. The k-meshes have 54 to 64 points.", "The magnons are from linear spin-wave theory without anisotropy.", "The Curie–Weiss temperature is much rougher than an ordering temperature, and can have the wrong sign where couplings compete.", "A coupling's neighbours are the number of such pairs that an atom of its first site has, on average.", "With the same couplings, quantum spins S would have mean-field and Curie–Weiss temperatures (S + 1)/S times as large as these classical ones.", "The values leave out spin–orbit coupling.", "The remaining notes are on the crystal's structure and ground state.", "The magnetic orders were compared without spin–orbit coupling, which is strong on Ir, and can change which is lowest.", "r²SCAN can choose the wrong magnetic order, or give one to a crystal that really has none."], "caution": "The crystal's structure or ground state is in some doubt; see the notes after the results.", "structure": {"cell": {"a": 4.808, "b": 5.207, "c": 7.083, "alpha": 86.31, "beta": 89.76, "gamma": 86.41}, "sites": [["Ag", "2i", 0.4461, 0.5127, 0.7468], ["Pd", "1a", 0, 0, 0], ["Ir", "1b", 0, 0, 0.5], ["F", "2i", 0.1346, 0.1339, 0.7393], ["F", "2i", 0.1124, 0.291, 0.3424], ["F", "2i", 0.3071, 0.7342, 1.0094], ["F", "2i", 0.3451, 0.7976, 0.4657]], "relaxed_in": "r²SCAN", "starting_structure": "a calculated one from the Alexandria database"}, "values": {"neel_temperature_K": 3.6, "mean_field_temperature_K": 6.0, "curie_weiss_temperature_K": -0.43, "model_keeps_the_order": true, "magnon_bandwidth_meV": 4.5, "fastest_magnon_speed_km_per_s": 1.8, "slowest_magnon_speed_km_per_s": 0.4, "mean_spins_with_what_they_induce_μB": {"Ir": 1.0}, "chief_couplings": [{"pair": "Ir–Ir", "distance_Å": 4.81, "neighbours": 2, "spins": "opposed", "J_meV": -0.36}, {"pair": "Ir–Ir", "distance_Å": 5.21, "neighbours": 2, "spins": "opposed", "J_meV": -0.06}, {"pair": "Ir–Ir", "distance_Å": 6.86, "neighbours": 2, "spins": "parallel", "J_meV": 0.34}, {"pair": "Ir–Ir", "distance_Å": 8.52, "neighbours": 2, "spins": "parallel", "J_meV": 0.02}]}, "ground_state": {"method": "r²SCAN", "program": "dft", "energy_above_hull_meV_per_atom": 25, "magnetic_order": "antiferromagnetic", "kind_of_order_is_decided_in_this_method": false}, "notes_on_the_results": {"notes": ["They are fitted to E = −Σ J e·e over pairs of unit vectors, so a positive J favours parallel spins. There are 6 couplings, out to 8.5 Å, which take in those of longer bonds. Of the couplings, 2 are too small to tell from none, and taken as none. The fit has no separate term for one bond within that reach. The fit misses the energies by 0.01 meV per spin, where those energies span 1.4 meV per spin.", "All of one atom's couplings add up to: Ir +1.55 meV. In such a sum each counts as positive where it favours this order. In the model, parallel spins lie 0.83 meV per spin above this order, with the structure held.", "In the model this order is stable against every small turn, so no spiral, canting or other order lies lower.", "The remaining notes are on the crystal's structure and ground state.", "The magnetic order is undecided, since the lowest states are too close to rank with confidence.", "The gap depends on the order: in r²SCAN and on the same k-points, another state, with a net moment of 1.0 μB per formula unit, has a gap that is 0.13 eV narrower.", "Without a U, the gap in r²SCAN of a compound with moments on an open d shell can be several times too narrow."]}, "run_times": {"this_property": ["r²SCAN single point, 14 runs (24 atoms, spin-polarised): from 15 s to 27 s (both of those: 54 k-points) on 16 vCPUs (AMD EPYC), summing to 4.9 min.", "UppASD, classical Heisenberg Monte Carlo temperature scan with the model's ground state and spin waves (2 spins and 8 couplings per cell, supercells of some thousands of spins): 41 s on 16 vCPUs (AMD EPYC).", "Together these used 90 vCPU-minutes."]}}